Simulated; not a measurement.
{"material": "amorphous Si₀.₈Al₀.₂O₁.₉ on InGaAs₂", "family": "amorphous insulators on silicon, germanium and other cubic channels", "design": {"channel": "InGaAs2", "host": "Si", "guest": "Al", "share": 0.2, "nitrogen": 0}, "what": "one periodic stack of amorphous Si₀.₈Al₀.₂O₁.₉ and InGaAs₂(001), with two interfaces", "formula": "Al12Ga24In24As40O126Si48", "method": "A stack is periodic, with two abrupt interfaces on InGaAs₂(001), and has no native oxide, interlayer, hydrogen or fixed charge. Both of the channel's faces end in Ga and In. The insulator has just enough extra anions to take the electrons of the faces' cut bonds. The channel is an unstrained, ordered cell of eight atoms, and not a random alloy. The insulator was melted and quenched between the faces by the learned potential PET-MAD, with every mass set to 25 u, under restraints that keep the channel whole, its back bonds free of anions, the anions apart and the film unpolarised. Then r²SCAN relaxed it for up to about eight steps at one k-point, with the channel's inner planes held, and lined up the two sides by the potentials at their atoms. The insulator's edges are medians over 6 cells of the glass alone, which PET-MAD quenched and r²SCAN relaxed. They are from PBE0 with 1/ε∞ of exact exchange, in one snapshot of PET-MAD's zero-point and 300 K vibrations. The channel's edges are HSE06's at r²SCAN's lattice, with the valence edge raised as spin–orbit coupling raises r²SCAN's. The code is our DFT code, but for the channel's lattice and spin–orbit shift and the glass's ε∞, which are VASP's.", "check_against_measurements": {"summary": "This method failed its check, against internal photoemission from one group on 12 channels and photoemission from seven groups on silicon. Between channels, a change in the insulator's conduction edge over the channel's valence edge was 0.68 eV off (root mean square), where 0.5 was allowed and predicting no change gives 0.70. A change of insulator was 0.69 eV off for electrons, against 0.64, and 0.87 for holes, against 0.92. Without silica, both were about twice as far off as predicting no change. Against internal photoemission, the conduction edges of insulators other than silica lay 0.5 eV too low on silicon, on average, and 0.5 eV too high on germanium. Barriers for holes were 0.7 eV too high on average, and Al₂O₃'s and HfO₂'s on silicon 0.9 to 2.3 eV too high. Nine of the alloy channels weren't compared, SiGe among them. The channel's gap, which the barrier for electrons subtracts, is unchecked, as are the density, the permittivity and the bonds.", "properties": {}}, "caveats": ["The potential feels no long-range field, and it sets where the ions near the interface end up, and so the interface's dipole. Melting eight pairs again in r²SCAN moved their mean barriers by up to 0.7 eV, and the standard errors leave that out.", "A stack has a gap if r²SCAN gives it over 0.3 eV at its one k-point. The others are averaged in, and the mean is unsound if they are the majority.", "By our own rule, a cell is partly crystallised if its cations' strongest Bragg peak is over half a perfect crystal's. Glassy ones have 0.15 to 0.4 of it, and some lie between.", "The hybrid's gaps of these glasses can miss those of real films by about 2 eV either way. Silica's is 9.9 eV against a measured 8.9 (Afanas'ev and Stesmans, 2000)."], "this_stack": {"electron_barrier_ev": 4.849, "hole_barrier_ev": 3.608, "r2scan_gap_at_one_k_point_ev": 1.379}, "mean_of_all_stacks": {"electron_barrier_ev": 4.375, "hole_barrier_ev": 4.082, "percent_with_a_gap": 100.0}, "partly_crystallised": false, "strongest_bragg_peak_of_the_cations": 0.148, "mean_atom_of_the_channel_faces": {"bonds_to_insulator_anions": 2.188, "bonds_to_insulator_cations": 0.25, "bonds_along_the_face": 0.0, "share_with_under_four_bonds": 0.062}, "largest_force_left_ev_angstrom": 0.103, "quench_ps": 13.8, "structure_from_learned_potential": {"lattice_angstrom": [[11.782, 0.0, 0.0], [0.0, 11.782, 0.0], [0.0, 0.0, 35.62]], "sites_fractional": [["Ga", 0.0153, 0.0315, 0.4129], ["In", 0.2522, 0.2454, 0.408], ["Ga", 0.0248, 0.4908, 0.4032], ["In", 0.2299, 0.7485, 0.4104], ["Ga", 0.5018, 0.9976, 0.4117], ["In", 0.7303, 0.2346, 0.4234], ["Ga", 0.5051, 0.5082, 0.4176], ["In", 0.7957, 0.7827, 0.4244], ["As", 0.1278, 0.3673, 0.3608], ["As", 0.4004, 0.132, 0.3695], ["As", 0.1145, 0.8886, 0.3681], ["As", 0.3979, 0.6426, 0.3748], ["As", 0.6167, 0.3744, 0.3774], ["As", 0.8746, 0.1343, 0.3748], ["As", 0.6319, 0.8714, 0.3774], ["As", 0.894, 0.6339, 0.3765], ["Ga", 0.996, 0.2461, 0.3291], ["In", 0.2583, 0.0067, 0.3299], ["Ga", 0.0023, 0.754, 0.3303], ["In", 0.2648, 0.5142, 0.3307], ["Ga", 0.5077, 0.26, 0.3301], ["In", 0.7506, 0.0011, 0.3321], ["Ga", 0.5097, 0.7578, 0.3318], ["In", 0.7535, 0.5036, 0.3343], ["As", 0.1151, 0.125, 0.2894], ["As", 0.385, 0.375, 0.2894], ["As", 0.1151, 0.625, 0.2894], ["As", 0.385, 0.875, 0.2894], ["As", 0.6151, 0.125, 0.2894], ["As", 0.885, 0.375, 0.2894], ["As", 0.6151, 0.625, 0.2894], ["As", 0.885, 0.875, 0.2894], ["Ga", 0.0, 0.0, 0.2481], ["In", 0.25, 0.25, 0.2481], ["Ga", 0.0, 0.5, 0.2481], ["In", 0.25, 0.75, 0.2481], ["Ga", 0.5, 0.0, 0.2481], ["In", 0.75, 0.25, 0.2481], ["Ga", 0.5, 0.5, 0.2481], ["In", 0.75, 0.75, 0.2481], ["As", 0.1151, 0.375, 0.2067], ["As", 0.385, 0.125, 0.2067], ["As", 0.1151, 0.875, 0.2067], ["As", 0.385, 0.625, 0.2067], ["As", 0.6151, 0.375, 0.2067], ["As", 0.885, 0.125, 0.2067], ["As", 0.6151, 0.875, 0.2067], ["As", 0.885, 0.625, 0.2067], ["Ga", 0.0, 0.25, 0.1654], ["In", 0.25, 0.0, 0.1654], ["Ga", 0.0, 0.75, 0.1654], ["In", 0.25, 0.5, 0.1654], ["Ga", 0.5, 0.25, 0.1654], ["In", 0.75, 0.0, 0.1654], ["Ga", 0.5, 0.75, 0.1654], ["In", 0.75, 0.5, 0.1654], ["As", 0.1151, 0.125, 0.124], ["As", 0.385, 0.375, 0.124], ["As", 0.1151, 0.625, 0.124], ["As", 0.385, 0.875, 0.124], ["As", 0.6151, 0.125, 0.124], ["As", 0.885, 0.375, 0.124], ["As", 0.6151, 0.625, 0.124], ["As", 0.885, 0.875, 0.124], ["Ga", 0.9967, 0.9995, 0.0822], ["In", 0.2425, 0.2608, 0.0832], ["Ga", 0.001, 0.4992, 0.0847], ["In", 0.2462, 0.7533, 0.0808], ["Ga", 0.4922, 0.0055, 0.0861], ["In", 0.752, 0.2495, 0.082], ["Ga", 0.4908, 0.5031, 0.0858], ["In", 0.7408, 0.7605, 0.0837], ["As", 0.1144, 0.3866, 0.0399], ["As", 0.3712, 0.1238, 0.0454], ["As", 0.1024, 0.8754, 0.0384], ["As", 0.38, 0.6151, 0.0413], ["As", 0.6119, 0.3904, 0.0454], ["As", 0.8772, 0.117, 0.0383], ["As", 0.5991, 0.8855, 0.0446], ["As", 0.8733, 0.6185, 0.0493], ["Ga", 0.9781, 0.2701, 0.0055], ["In", 0.2297, 0.0141, 0.9997], ["Ga", 0.9785, 0.7318, 0.0056], ["In", 0.2182, 0.5367, 0.9942], ["Ga", 0.5184, 0.2338, 0.0184], ["In", 0.7167, 0.0102, 0.9984], ["Ga", 0.5155, 0.7325, 0.0059], ["In", 0.7438, 0.5102, 0.0022], ["O", 0.5461, 0.7535, 0.7826], ["O", 0.4193, 0.6655, 0.6556], ["O", 0.9662, 0.5101, 0.8453], ["O", 0.3949, 0.9414, 0.5678], ["O", 0.9382, 0.2693, 0.7421], ["Si", 0.2052, 0.2293, 0.5967], ["O", 0.7889, 0.2725, 0.4748], ["O", 0.9098, 0.9797, 0.7949], ["O", 0.7333, 0.1748, 0.8478], ["O", 0.6403, 0.3508, 0.6647], ["Si", 0.4947, 0.3229, 0.8077], ["O", 0.5872, 0.7111, 0.7042], ["O", 0.9468, 0.8771, 0.6543], ["Al", 0.7309, 0.446, 0.5783], ["Al", 0.5993, 0.8493, 0.678], ["Si", 0.7652, 0.2425, 0.5188], ["Si", 0.1491, 0.823, 0.8974], ["O", 0.9338, 0.8991, 0.4421], ["Si", 0.0566, 0.2973, 0.4557], ["Si", 0.0259, 0.0363, 0.8842], ["O", 0.4808, 0.8668, 0.9163], ["O", 0.79, 0.5428, 0.4991], ["Al", 0.4809, 0.4006, 0.8937], ["Al", 0.0558, 0.6016, 0.9311], ["O", 0.946, 0.4985, 0.9187], ["Si", 0.3936, 0.9988, 0.5277], ["Si", 0.311, 0.4154, 0.5482], ["O", 0.1104, 0.1158, 0.9081], ["O", 0.5038, 0.498, 0.6984], ["Si", 0.0797, 0.813, 0.5492], ["Si", 0.5009, 0.9905, 0.8965], ["O", 0.2655, 0.3383, 0.7107], ["Si", 0.0089, 0.966, 0.6833], ["O", 0.6606, 0.3816, 0.7356], ["O", 0.1654, 0.709, 0.657], ["O", 0.8612, 0.3718, 0.9921], ["Al", 0.8522, 0.9531, 0.7521], ["O", 0.3638, 0.9429, 0.4283], ["Si", 0.9026, 0.5641, 0.7041], ["O", 0.1405, 0.9407, 0.6694], ["O", 0.3086, 0.8443, 0.6259], ["O", 0.8479, 0.6946, 0.629], ["O", 0.7419, 0.4715, 0.9436], ["O", 0.5579, 0.944, 0.7133], ["Si", 0.2441, 0.4888, 0.4478], ["O", 0.571, 0.9757, 0.7877], ["Al", 0.1287, 0.7113, 0.7971], ["Al", 0.8723, 0.3747, 0.9425], ["O", 0.8127, 0.395, 0.7895], ["O", 0.7108, 0.8897, 0.9577], ["O", 0.2977, 0.32, 0.58], ["O", 0.8813, 0.1965, 0.5401], ["Si", 0.5201, 0.5896, 0.5613], ["Si", 0.6435, 0.9665, 0.7467], ["O", 0.5607, 0.5228, 0.9014], ["O", 0.2027, 0.2632, 0.6408], ["O", 0.1544, 0.4135, 0.8653], ["Si", 0.0405, 0.9539, 0.8035], ["Si", 0.8074, 0.1936, 0.8837], ["Si", 0.776, 0.3718, 0.6592], ["O", 0.5848, 0.004, 0.8618], ["O", 0.9696, 0.7557, 0.5695], ["Si", 0.4343, 0.7623, 0.6223], ["O", 0.4096, 0.7377, 0.9695], ["Si", 0.6928, 0.4502, 0.7736], ["O", 0.369, 0.0198, 0.8854], ["O", 0.9713, 0.3956, 0.4413], ["Al", 0.2712, 0.0068, 0.4602], ["O", 0.1224, 0.761, 0.4555], ["O", 0.615, 0.5314, 0.5871], ["O", 0.0276, 0.872, 0.5114], ["O", 0.0435, 0.9122, 0.9037], ["Si", 0.9592, 0.2358, 0.6976], ["Si", 0.8495, 0.7833, 0.6647], ["O", 0.3035, 0.8388, 0.6986], ["O", 0.2098, 0.2946, 0.9277], ["Si", 0.929, 0.6529, 0.5954], ["O", 0.7067, 0.5838, 0.7645], ["O", 0.5022, 0.222, 0.4837], ["O", 0.0443, 0.3821, 0.7959], ["Si", 0.1143, 0.2071, 0.9409], ["O", 0.0232, 0.5697, 0.6842], ["O", 0.1662, 0.5016, 0.9369], ["O", 0.3642, 0.1356, 0.5322], ["O", 0.3909, 0.6633, 0.7305], ["Si", 0.316, 0.7756, 0.7381], ["O", 0.7388, 0.2028, 0.9243], ["Al", 0.2651, 0.9586, 0.5903], ["O", 0.6809, 0.1318, 0.5167], ["Si", 0.5807, 0.1069, 0.4874], ["O", 0.5466, 0.0776, 0.9281], ["O", 0.8017, 0.3931, 0.6162], ["Si", 0.375, 0.849, 0.9455], ["Si", 0.3612, 0.2708, 0.7359], ["O", 0.0554, 0.2515, 0.4982], ["Si", 0.7406, 0.7571, 0.958], ["O", 0.1369, 0.1531, 0.9821], ["O", 0.1983, 0.4807, 0.6559], ["O", 0.133, 0.9892, 0.7722], ["O", 0.8656, 0.3293, 0.8886], ["O", 0.511, 0.998, 0.5029], ["O", 0.7103, 0.6878, 0.92], ["Al", 0.6194, 0.0989, 0.8265], ["O", 0.7144, 0.3472, 0.5426], ["O", 0.292, 0.9462, 0.5032], ["O", 0.0792, 0.6436, 0.9788], ["O", 0.0169, 0.5858, 0.5093], ["O", 0.6059, 0.5452, 0.4537], ["Si", 0.3702, 0.2211, 0.497], ["O", 0.1705, 0.7125, 0.5386], ["O", 0.7406, 0.8585, 0.6709], ["O", 0.9463, 0.4005, 0.5361], ["Al", 0.272, 0.0332, 0.7705], ["O", 0.2449, 0.8271, 0.9306], ["O", 0.2217, 0.8611, 0.8603], ["Si", 0.6054, 0.195, 0.9385], ["Si", 0.9337, 0.3858, 0.767], ["O", 0.1922, 0.4877, 0.5474], ["O", 0.3289, 0.3458, 0.5087], ["Si", 0.1533, 0.5904, 0.5196], ["Si", 0.2208, 0.8314, 0.6629], ["Si", 0.2231, 0.4144, 0.9055], ["O", 0.4168, 0.5005, 0.5531], ["O", 0.3703, 0.8835, 0.7642], ["O", 0.3083, 0.0404, 0.817], ["Si", 0.0506, 0.8699, 0.4671], ["O", 0.6616, 0.6832, 0.9901], ["O", 0.0764, 0.1888, 0.4275], ["O", 0.5842, 0.628, 0.5223], ["O", 0.1676, 0.5596, 0.4172], ["O", 0.085, 0.2503, 0.5728], ["Si", 0.0881, 0.4676, 0.8288], ["O", 0.2389, 0.5686, 0.4844], ["O", 0.0395, 0.5851, 0.6114], ["Si", 0.5684, 0.3756, 0.7023], ["O", 0.7646, 0.5269, 0.8731], ["O", 0.1222, 0.9852, 0.4526], ["Si", 0.481, 0.8647, 0.7941], ["O", 0.4581, 0.6973, 0.5833], ["O", 0.7288, 0.8496, 0.7525], ["O", 0.1388, 0.8992, 0.5767], ["O", 0.5283, 0.8478, 0.6363], ["O", 0.9948, 0.1051, 0.6866], ["O", 0.6233, 0.1731, 0.985], ["O", 0.8547, 0.5671, 0.5668], ["O", 0.2388, 0.0992, 0.5978], ["O", 0.9919, 0.2722, 0.9502], ["O", 0.4763, 0.2775, 0.7104], ["O", 0.8586, 0.6966, 0.7021], ["Si", 0.9959, 0.2721, 0.539], ["O", 0.937, 0.5076, 0.7445], ["O", 0.6149, 0.0817, 0.443], ["Si", 0.3239, 0.9495, 0.8492], ["O", 0.8121, 0.4838, 0.6836], ["O", 0.3195, 0.1425, 0.7433], ["O", 0.8739, 0.7383, 0.9676], ["O", 0.7175, 0.7354, 0.4722], ["O", 0.1501, 0.5788, 0.814], ["O", 0.4583, 0.3368, 0.8509], ["O", 0.0649, 0.0303, 0.8415], ["O", 0.9024, 0.0969, 0.8898], ["O", 0.5901, 0.4239, 0.8022], ["O", 0.0917, 0.6995, 0.8976], ["O", 0.055, 0.3288, 0.6869], ["O", 0.0468, 0.8177, 0.813], ["O", 0.8443, 0.2623, 0.6748], ["O", 0.1828, 0.3634, 0.4522], ["O", 0.9615, 0.9198, 0.7226], ["Si", 0.1845, 0.3524, 0.674], ["Al", 0.6551, 0.7139, 0.7517], ["Si", 0.6716, 0.6137, 0.4865], ["O", 0.3497, 0.4515, 0.9058], ["O", 0.5333, 0.304, 0.9292], ["Si", 0.6863, 0.5556, 0.9097], ["Si", 0.1099, 0.5845, 0.6507], ["O", 0.297, 0.1594, 0.4625], ["O", 0.5467, 0.1978, 0.8018], ["O", 0.7433, 0.0569, 0.7461], ["O", 0.2019, 0.7392, 0.7577], ["Si", 0.474, 0.6294, 0.6957], ["O", 0.3672, 0.9601, 0.972], ["Si", 0.9024, 0.5239, 0.524], ["O", 0.3686, 0.4495, 0.4347], ["O", 0.3916, 0.335, 0.776], ["O", 0.4239, 0.861, 0.8348], ["Si", 0.8849, 0.4682, 0.877]]}, "structure_after_r2scan": {"lattice_angstrom": [[11.782, 0.0, 0.0], [0.0, 11.782, 0.0], [0.0, 0.0, 35.62]], "sites_fractional": [["Ga", 0.0189, 0.0263, 0.4112], ["In", 0.2581, 0.2457, 0.4067], ["Ga", 0.0265, 0.4856, 0.402], ["In", 0.2426, 0.7559, 0.4108], ["Ga", 0.5, 0.9889, 0.4097], ["In", 0.7307, 0.2285, 0.4219], ["Ga", 0.5056, 0.5004, 0.4161], ["In", 0.7986, 0.7756, 0.4244], ["As", 0.1298, 0.3633, 0.3592], ["As", 0.4031, 0.1291, 0.3687], ["As", 0.1164, 0.8847, 0.3674], ["As", 0.4003, 0.6404, 0.3747], ["As", 0.6179, 0.3692, 0.3761], ["As", 0.8757, 0.1305, 0.3742], ["As", 0.6327, 0.8629, 0.3769], ["As", 0.8958, 0.6302, 0.376], ["Ga", 0.9943, 0.244, 0.3289], ["In", 0.2577, 0.0065, 0.3299], ["Ga", 0.0019, 0.7524, 0.3303], ["In", 0.2644, 0.5147, 0.3313], ["Ga", 0.5086, 0.2586, 0.3293], ["In", 0.7487, 0.9987, 0.3324], ["Ga", 0.5099, 0.7565, 0.3313], ["In", 0.7535, 0.5028, 0.3346], ["As", 0.1151, 0.125, 0.2894], ["As", 0.385, 0.375, 0.2894], ["As", 0.1151, 0.625, 0.2894], ["As", 0.385, 0.875, 0.2894], ["As", 0.6151, 0.125, 0.2894], ["As", 0.885, 0.375, 0.2894], ["As", 0.6151, 0.625, 0.2894], ["As", 0.885, 0.875, 0.2894], ["Ga", 0.0, 0.0, 0.2481], ["In", 0.25, 0.25, 0.2481], ["Ga", 0.0, 0.5, 0.2481], ["In", 0.25, 0.75, 0.2481], ["Ga", 0.5, 0.0, 0.2481], ["In", 0.75, 0.25, 0.2481], ["Ga", 0.5, 0.5, 0.2481], ["In", 0.75, 0.75, 0.2481], ["As", 0.1151, 0.375, 0.2067], ["As", 0.385, 0.125, 0.2067], ["As", 0.1151, 0.875, 0.2067], ["As", 0.385, 0.625, 0.2067], ["As", 0.6151, 0.375, 0.2067], ["As", 0.885, 0.125, 0.2067], ["As", 0.6151, 0.875, 0.2067], ["As", 0.885, 0.625, 0.2067], ["Ga", 0.0, 0.25, 0.1654], ["In", 0.25, 0.0, 0.1654], ["Ga", 0.0, 0.75, 0.1654], ["In", 0.25, 0.5, 0.1654], ["Ga", 0.5, 0.25, 0.1654], ["In", 0.75, 0.0, 0.1654], ["Ga", 0.5, 0.75, 0.1654], ["In", 0.75, 0.5, 0.1654], ["As", 0.1151, 0.125, 0.124], ["As", 0.385, 0.375, 0.124], ["As", 0.1151, 0.625, 0.124], ["As", 0.385, 0.875, 0.124], ["As", 0.6151, 0.125, 0.124], ["As", 0.885, 0.375, 0.124], ["As", 0.6151, 0.625, 0.124], ["As", 0.885, 0.875, 0.124], ["Ga", 0.9982, 0.9984, 0.0811], ["In", 0.2446, 0.2583, 0.0825], ["Ga", 0.0029, 0.4976, 0.0837], ["In", 0.246, 0.7529, 0.0805], ["Ga", 0.4936, 0.004, 0.085], ["In", 0.7533, 0.2473, 0.0816], ["Ga", 0.4922, 0.5016, 0.0852], ["In", 0.743, 0.7584, 0.0834], ["As", 0.1177, 0.3847, 0.0381], ["As", 0.372, 0.1207, 0.0437], ["As", 0.1025, 0.8717, 0.0368], ["As", 0.3794, 0.6134, 0.0407], ["As", 0.6128, 0.3879, 0.044], ["As", 0.8771, 0.1145, 0.0368], ["As", 0.6004, 0.8813, 0.0434], ["As", 0.873, 0.6152, 0.0482], ["Ga", 0.9775, 0.2695, 0.0047], ["In", 0.2379, 0.0032, 0.9974], ["Ga", 0.9783, 0.7257, 0.0036], ["In", 0.2223, 0.5348, 0.9916], ["Ga", 0.5194, 0.2313, 0.0163], ["In", 0.7169, 0.0041, 0.9964], ["Ga", 0.5182, 0.7267, 0.0049], ["In", 0.7452, 0.5064, 0.0001], ["O", 0.55, 0.7381, 0.7812], ["O", 0.4248, 0.6483, 0.6538], ["O", 0.9696, 0.4989, 0.8422], ["O", 0.3988, 0.9258, 0.5646], ["O", 0.9451, 0.2513, 0.7399], ["Si", 0.2104, 0.213, 0.5938], ["O", 0.7939, 0.2591, 0.473], ["O", 0.9149, 0.9549, 0.7932], ["O", 0.7375, 0.1694, 0.8461], ["O", 0.6445, 0.3345, 0.6619], ["Si", 0.4994, 0.3048, 0.8048], ["O", 0.5912, 0.6953, 0.7026], ["O", 0.9514, 0.8569, 0.652], ["Al", 0.7366, 0.4295, 0.5769], ["Al", 0.6044, 0.8334, 0.6765], ["Si", 0.7691, 0.228, 0.5169], ["Si", 0.1554, 0.8248, 0.8977], ["O", 0.9355, 0.8902, 0.4407], ["Si", 0.0577, 0.2884, 0.4531], ["Si", 0.0323, 0.0382, 0.8819], ["O", 0.4858, 0.8589, 0.9142], ["O", 0.7956, 0.5303, 0.4963], ["Al", 0.4844, 0.3879, 0.8901], ["Al", 0.0587, 0.6016, 0.9292], ["O", 0.9521, 0.4945, 0.9164], ["Si", 0.397, 0.9856, 0.5249], ["Si", 0.3162, 0.4022, 0.5462], ["O", 0.1131, 0.1337, 0.9003], ["O", 0.5089, 0.4816, 0.6961], ["Si", 0.0818, 0.7994, 0.5477], ["Si", 0.5092, 0.9822, 0.8949], ["O", 0.2689, 0.3195, 0.7079], ["Si", 0.0129, 0.9466, 0.681], ["O", 0.6654, 0.3629, 0.7327], ["O", 0.1721, 0.6903, 0.654], ["O", 0.8643, 0.3716, 0.9901], ["Al", 0.8584, 0.9314, 0.7502], ["O", 0.3576, 0.9323, 0.4248], ["Si", 0.9077, 0.5455, 0.702], ["O", 0.1442, 0.9219, 0.6665], ["O", 0.3138, 0.8272, 0.6238], ["O", 0.8523, 0.6746, 0.6269], ["O", 0.7458, 0.4668, 0.9408], ["O", 0.565, 0.9287, 0.7115], ["Si", 0.244, 0.4826, 0.4453], ["O", 0.5777, 0.9597, 0.7858], ["Al", 0.1363, 0.6937, 0.7959], ["Al", 0.8777, 0.372, 0.9407], ["O", 0.8162, 0.3764, 0.7865], ["O", 0.7168, 0.8826, 0.9559], ["O", 0.3017, 0.3049, 0.5772], ["O", 0.8853, 0.1807, 0.5375], ["Si", 0.5258, 0.5743, 0.5602], ["Si", 0.6502, 0.9498, 0.7451], ["O", 0.5668, 0.5088, 0.8962], ["O", 0.2075, 0.2451, 0.6379], ["O", 0.1534, 0.3994, 0.8648], ["Si", 0.0462, 0.9363, 0.8025], ["Si", 0.8109, 0.1886, 0.8824], ["Si", 0.7808, 0.3534, 0.657], ["O", 0.5941, 0.9934, 0.8603], ["O", 0.9727, 0.7388, 0.5673], ["Si", 0.4394, 0.7461, 0.6211], ["O", 0.4185, 0.7232, 0.9663], ["Si", 0.6966, 0.4319, 0.7707], ["O", 0.3797, 0.0161, 0.8828], ["O", 0.9708, 0.3853, 0.4384], ["Al", 0.2703, 0.0012, 0.4584], ["O", 0.1264, 0.7571, 0.4534], ["O", 0.6212, 0.5151, 0.5854], ["O", 0.0291, 0.861, 0.5104], ["O", 0.0576, 0.9217, 0.9053], ["Si", 0.9629, 0.2166, 0.6953], ["Si", 0.8539, 0.7633, 0.6626], ["O", 0.3073, 0.8207, 0.6967], ["O", 0.2144, 0.2976, 0.9304], ["Si", 0.9337, 0.6352, 0.5934], ["O", 0.7105, 0.5655, 0.7616], ["O", 0.5074, 0.2107, 0.4807], ["O", 0.0474, 0.3641, 0.7946], ["Si", 0.1186, 0.2041, 0.9386], ["O", 0.0274, 0.5531, 0.6815], ["O", 0.1747, 0.5066, 0.9332], ["O", 0.3708, 0.1228, 0.5294], ["O", 0.3947, 0.6466, 0.7286], ["Si", 0.3208, 0.7595, 0.7366], ["O", 0.7413, 0.1974, 0.9226], ["Al", 0.2708, 0.9416, 0.5885], ["O", 0.6842, 0.1177, 0.5141], ["Si", 0.5842, 0.0944, 0.4847], ["O", 0.5547, 0.0681, 0.9269], ["O", 0.8083, 0.3741, 0.6139], ["Si", 0.3838, 0.8386, 0.9446], ["Si", 0.3656, 0.2525, 0.733], ["O", 0.0562, 0.236, 0.4946], ["Si", 0.7422, 0.7489, 0.9559], ["O", 0.1416, 0.1333, 0.9763], ["O", 0.2015, 0.4615, 0.653], ["O", 0.1371, 0.9723, 0.7705], ["O", 0.8686, 0.3248, 0.8873], ["O", 0.5126, 0.9851, 0.4988], ["O", 0.7067, 0.6813, 0.918], ["Al", 0.6276, 0.0879, 0.825], ["O", 0.7184, 0.333, 0.5405], ["O", 0.2947, 0.9354, 0.5002], ["O", 0.0809, 0.6381, 0.9775], ["O", 0.0219, 0.5701, 0.5065], ["O", 0.6089, 0.531, 0.4521], ["Si", 0.3762, 0.2102, 0.4949], ["O", 0.1732, 0.7004, 0.5361], ["O", 0.7446, 0.8384, 0.6675], ["O", 0.9511, 0.3848, 0.5329], ["Al", 0.2749, 0.019, 0.7686], ["O", 0.2515, 0.8234, 0.9308], ["O", 0.2283, 0.8595, 0.8606], ["Si", 0.6085, 0.1885, 0.937], ["Si", 0.9384, 0.3672, 0.765], ["O", 0.1977, 0.4745, 0.5444], ["O", 0.3355, 0.335, 0.5062], ["Si", 0.1579, 0.578, 0.5174], ["Si", 0.2257, 0.8131, 0.6608], ["Si", 0.2268, 0.4098, 0.904], ["O", 0.4219, 0.4864, 0.5517], ["O", 0.3756, 0.8672, 0.7623], ["O", 0.3132, 0.0305, 0.8146], ["Si", 0.052, 0.8633, 0.4661], ["O", 0.6644, 0.6776, 0.9886], ["O", 0.0815, 0.183, 0.4236], ["O", 0.5888, 0.6124, 0.5209], ["O", 0.1682, 0.5545, 0.4151], ["O", 0.0909, 0.234, 0.5693], ["Si", 0.0914, 0.4513, 0.8271], ["O", 0.2448, 0.5613, 0.482], ["O", 0.0454, 0.5677, 0.6085], ["Si", 0.5726, 0.3585, 0.6995], ["O", 0.7721, 0.5256, 0.8708], ["O", 0.1212, 0.9805, 0.4519], ["Si", 0.4863, 0.8505, 0.7924], ["O", 0.4645, 0.6826, 0.5818], ["O", 0.7339, 0.8309, 0.7504], ["O", 0.1433, 0.8837, 0.5753], ["O", 0.5316, 0.833, 0.6351], ["O", 0.9977, 0.0857, 0.6839], ["O", 0.6254, 0.1694, 0.9835], ["O", 0.8597, 0.5497, 0.5645], ["O", 0.2452, 0.0832, 0.594], ["O", 0.9963, 0.2684, 0.9497], ["O", 0.4797, 0.2607, 0.707], ["O", 0.8631, 0.6777, 0.7], ["Si", 0.0001, 0.2561, 0.5361], ["O", 0.943, 0.4879, 0.742], ["O", 0.617, 0.0711, 0.44], ["Si", 0.3315, 0.9428, 0.8476], ["O", 0.8178, 0.4656, 0.681], ["O", 0.3237, 0.1239, 0.7398], ["O", 0.876, 0.7247, 0.9643], ["O", 0.7167, 0.7226, 0.4705], ["O", 0.1567, 0.5599, 0.8117], ["O", 0.4644, 0.3177, 0.8481], ["O", 0.0658, 0.0191, 0.8392], ["O", 0.9056, 0.0916, 0.888], ["O", 0.5929, 0.4071, 0.799], ["O", 0.0911, 0.7046, 0.897], ["O", 0.0578, 0.3091, 0.6832], ["O", 0.0594, 0.8016, 0.813], ["O", 0.8474, 0.2432, 0.6729], ["O", 0.1819, 0.3581, 0.4509], ["O", 0.9672, 0.8994, 0.7203], ["Si", 0.1879, 0.3336, 0.6713], ["Al", 0.6582, 0.6967, 0.7505], ["Si", 0.6752, 0.5995, 0.4851], ["O", 0.3538, 0.4431, 0.9004], ["O", 0.5332, 0.2945, 0.9268], ["Si", 0.6889, 0.5487, 0.9067], ["Si", 0.1147, 0.5665, 0.6482], ["O", 0.302, 0.1516, 0.46], ["O", 0.5543, 0.181, 0.7981], ["O", 0.7524, 0.0374, 0.7436], ["O", 0.2063, 0.7222, 0.7559], ["Si", 0.4789, 0.613, 0.6942], ["O", 0.3808, 0.9457, 0.973], ["Si", 0.907, 0.5087, 0.5216], ["O", 0.3662, 0.4381, 0.4302], ["O", 0.3965, 0.3159, 0.773], ["O", 0.4286, 0.8517, 0.8331], ["Si", 0.8899, 0.4631, 0.8752]]}, "definitions": "The barrier for holes is the channel's valence edge less the insulator's, and that for electrons is the insulator's conduction edge less the channel's. By our own rule, the glass's valence edge passes over one filled level for every 20 anions, which in oxides usually puts it 0.2 to 0.7 eV under the highest, and with nitrogen can put it further. Its conduction edge passes over up to as many empty levels that are spread over fewer than ten atoms.", "run_times": ["r²SCAN and HSE06 on the channel's crystal in our DFT code (8 atoms): 279 s on 16 vCPUs (AMD EPYC).", "melt, quench and vibrations of the glass with PET-MAD, 6 runs (116 atoms): 2,184 to 2,346 s each on 4 vCPUs (AMD EPYC).", "r²SCAN relaxation of the glass in our DFT code, 6 runs (116 atoms): 107 to 225 s each on 16 vCPUs (AMD EPYC, Intel Xeon).", "levels of the glass in our DFT code, once with HSE06 and twice with dielectric-dependent PBE0, 6 runs (116 atoms): 189 to 423 s each on 16 vCPUs (AMD EPYC).", "melt and quench of the insulator on the channel with PET-MAD, 10 runs (274 atoms): 495 to 1,045 s each on 16 vCPUs (AMD EPYC, Intel Xeon).", "r²SCAN relaxation of the stack in our DFT code, 10 runs (274 atoms): 295 to 503 s each on 16 vCPUs (AMD EPYC, Intel Xeon)."]}